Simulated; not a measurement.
{"formula": "C16H28N6O18P4Zn2", "space_group": "P-1", "property": "electric field gradients and quadrupole couplings", "method": {"name": "r²SCAN+rVV10", "program": "dft", "known_error": "In our tests on 74 crystals, 83 quadrupole couplings of various elements lay typically 10% from the measured ones, and within 25% four times in five, though small ones can be far off."}, "notes": ["The gradients are for atoms at rest. Vzz is the tensor's principal value of largest size. A coupling is the size of eQVzz/h, for the isotope's tabulated quadrupole moment Q (Stone, IAEA, INDC(NDS)-0833, 2021). A site's number counts its element's sites in the structure's order.", "Our tests had no ²H, and no ¹⁴N in a molecule. Where water or a CH₃, NH₃ or NH₄ group turns, a measured coupling is an average, and can be far smaller.", "The remaining notes are on the crystal's structure and ground state.", "The gap in r²SCAN+rVV10 is typically 20 to 30% too narrow, by our tests."], "caution": "Some of these results are doubtful; see the notes after them.", "structure": {"cell": {"a": 8.77, "b": 8.834, "c": 10.054, "alpha": 76.34, "beta": 71.02, "gamma": 68.49}, "sites": [["N", "2i", 0.0154, 0.1534, 0.2109], ["N", "2i", 0.1527, 0.0541, 0.0133], ["N", "2i", 0.447, 0.4946, 0.1501], ["H", "2i", 0.0345, 0.5916, 0.8675], ["H", "2i", 0.0272, 0.7671, 0.5983], ["H", "2i", 0.0394, 0.9662, 0.5874], ["H", "2i", 0.1104, 0.8934, 0.2098], ["H", "2i", 0.1388, 0.2804, 0.8733], ["H", "2i", 0.2196, 0.9658, 0.941], ["H", "2i", 0.2485, 0.5907, 0.0499], ["H", "2i", 0.2709, 0.3898, 0.1455], ["H", "2i", 0.3488, 0.5218, 0.6319], ["H", "2i", 0.3738, 0.389, 0.8776], ["H", "2i", 0.3842, 1.0167, 0.3607], ["H", "2i", 0.3747, 0.5469, 0.2435], ["H", "2i", 0.4619, 0.7229, 0.0359], ["H", "2i", 0.4686, 0.6193, 0.8248], ["Zn", "2i", 0.2854, 0.2586, 0.5373], ["C", "2i", 0.0229, 0.285, 0.1062], ["C", "2i", 0.0233, 0.4814, 0.4233], ["C", "2i", 0.0734, 0.8404, 0.6394], ["C", "2i", 0.095, 0.0152, 0.1518], ["C", "2i", 0.1089, 0.222, 0.9813], ["C", "2i", 0.2671, 0.7705, 0.6141], ["C", "2i", 0.3391, 0.4713, 0.074], ["C", "2i", 0.4505, 0.3981, 0.9397], ["P", "2i", 0.3407, 0.8951, 0.6903], ["P", "2i", 0.3624, 0.764, 0.4215], ["O", "2i", 0.0764, 0.4345, 0.6512], ["O", "2i", 0.1581, 0.3663, 0.3855], ["O", "2i", 0.2298, 0.073, 0.6675], ["O", "2i", 0.2772, 0.678, 0.3704], ["O", "2i", 0.3146, 0.8263, 0.847], ["O", "2i", 0.3192, 0.9481, 0.3502], ["O", "2i", 0.3153, 0.61, 0.6895], ["O", "2i", 0.4463, 0.3173, 0.6], ["O", "2i", 0.4702, 0.1323, 0.3826]], "relaxed_in": "r²SCAN+rVV10", "starting_structure": "a measured one from the Crystallography Open Database"}, "values": {"sites": {"N1": {"Vzz_1e21_V_per_m2": -4.43, "asymmetry": 0.06, "Vzz_axis": "at 88° to its shortest bond (to C)", "isotope": "14N", "quadrupole_coupling_size_MHz": 2.19, "highest_NQR_line_MHz": 1.68}, "N2": {"Vzz_1e21_V_per_m2": 3.36, "asymmetry": 0.27, "Vzz_axis": "at 87° to the line to its nearest atom, an H", "isotope": "14N", "quadrupole_coupling_size_MHz": 1.66, "highest_NQR_line_MHz": 1.36}, "N3": {"Vzz_1e21_V_per_m2": -2.88, "asymmetry": 0.95, "Vzz_axis": "at 36° to the line to its nearest atom, an H", "isotope": "14N", "quadrupole_coupling_size_MHz": 1.42, "highest_NQR_line_MHz": 1.4}, "H1": {"Vzz_1e21_V_per_m2": 2.95, "asymmetry": 0.1, "isotope": "2H", "quadrupole_coupling_size_MHz": 0.204, "highest_NQR_line_MHz": 0.158}, "H2": {"Vzz_1e21_V_per_m2": 2.71, "asymmetry": 0.06, "isotope": "2H", "quadrupole_coupling_size_MHz": 0.188, "highest_NQR_line_MHz": 0.143}, "H3": {"Vzz_1e21_V_per_m2": 2.74, "asymmetry": 0.09, "isotope": "2H", "quadrupole_coupling_size_MHz": 0.19, "highest_NQR_line_MHz": 0.147}, "H4": {"Vzz_1e21_V_per_m2": 2.78, "asymmetry": 0.13, "isotope": "2H", "quadrupole_coupling_size_MHz": 0.192, "highest_NQR_line_MHz": 0.15}, "H5": {"Vzz_1e21_V_per_m2": 2.85, "asymmetry": 0.1, "isotope": "2H", "quadrupole_coupling_size_MHz": 0.197, "highest_NQR_line_MHz": 0.152}, "H6": {"Vzz_1e21_V_per_m2": 1.74, "asymmetry": 0.22, "isotope": "2H", "quadrupole_coupling_size_MHz": 0.12, "highest_NQR_line_MHz": 0.097}, "H7": {"Vzz_1e21_V_per_m2": 2.63, "asymmetry": 0.08, "isotope": "2H", "quadrupole_coupling_size_MHz": 0.182, "highest_NQR_line_MHz": 0.14}, "H8": {"Vzz_1e21_V_per_m2": 2.64, "asymmetry": 0.05, "isotope": "2H", "quadrupole_coupling_size_MHz": 0.182, "highest_NQR_line_MHz": 0.139}, "H9": {"Vzz_1e21_V_per_m2": 3.38, "asymmetry": 0.16, "isotope": "2H", "quadrupole_coupling_size_MHz": 0.234, "highest_NQR_line_MHz": 0.185}, "H10": {"Vzz_1e21_V_per_m2": 2.72, "asymmetry": 0.06, "isotope": "2H", "quadrupole_coupling_size_MHz": 0.188, "highest_NQR_line_MHz": 0.144}, "H11": {"Vzz_1e21_V_per_m2": 2.37, "asymmetry": 0.08, "isotope": "2H", "quadrupole_coupling_size_MHz": 0.164, "highest_NQR_line_MHz": 0.126}, "H12": {"Vzz_1e21_V_per_m2": 2.17, "asymmetry": 0.04, "isotope": "2H", "quadrupole_coupling_size_MHz": 0.15, "highest_NQR_line_MHz": 0.114}, "H13": {"Vzz_1e21_V_per_m2": 2.66, "asymmetry": 0.08, "isotope": "2H", "quadrupole_coupling_size_MHz": 0.184, "highest_NQR_line_MHz": 0.142}, "H14": {"Vzz_1e21_V_per_m2": 2.52, "asymmetry": 0.04, "isotope": "2H", "quadrupole_coupling_size_MHz": 0.174, "highest_NQR_line_MHz": 0.132}, "Zn": {"Vzz_1e21_V_per_m2": 1.62, "asymmetry": 1.0, "isotope": "67Zn", "quadrupole_coupling_size_MHz": 4.78, "highest_NQR_line_MHz": 1.27}, "C1": {"Vzz_1e21_V_per_m2": -2.52, "asymmetry": 0.47}, "C2": {"Vzz_1e21_V_per_m2": 3.81, "asymmetry": 0.3}, "C3": {"Vzz_1e21_V_per_m2": 3.83, "asymmetry": 0.37}, "C4": {"Vzz_1e21_V_per_m2": -2.05, "asymmetry": 0.09}, "C5": {"Vzz_1e21_V_per_m2": -2.44, "asymmetry": 0.36}, "C6": {"Vzz_1e21_V_per_m2": 3.29, "asymmetry": 0.39}, "C7": {"Vzz_1e21_V_per_m2": 3.57, "asymmetry": 0.42}, "C8": {"Vzz_1e21_V_per_m2": 3.49, "asymmetry": 0.36}, "P1": {"Vzz_1e21_V_per_m2": -0.98, "asymmetry": 0.43}, "P2": {"Vzz_1e21_V_per_m2": 3.14, "asymmetry": 0.87}, "O1": {"Vzz_1e21_V_per_m2": -11.2, "asymmetry": 0.56, "isotope": "17O", "quadrupole_coupling_size_MHz": 6.95, "highest_NQR_line_MHz": 1.98}, "O2": {"Vzz_1e21_V_per_m2": -10.5, "asymmetry": 0.71, "isotope": "17O", "quadrupole_coupling_size_MHz": 6.52, "highest_NQR_line_MHz": 1.81}, "O3": {"Vzz_1e21_V_per_m2": 8.68, "asymmetry": 0.16, "isotope": "17O", "quadrupole_coupling_size_MHz": 5.37, "highest_NQR_line_MHz": 1.6}, "O4": {"Vzz_1e21_V_per_m2": 7.55, "asymmetry": 0.12, "isotope": "17O", "quadrupole_coupling_size_MHz": 4.67, "highest_NQR_line_MHz": 1.4}, "O5": {"Vzz_1e21_V_per_m2": 7.31, "asymmetry": 0.43, "isotope": "17O", "quadrupole_coupling_size_MHz": 4.53, "highest_NQR_line_MHz": 1.31}, "O6": {"Vzz_1e21_V_per_m2": 11.1, "asymmetry": 0.65, "isotope": "17O", "quadrupole_coupling_size_MHz": 6.87, "highest_NQR_line_MHz": 1.93}, "O7": {"Vzz_1e21_V_per_m2": 16.9, "asymmetry": 0.92, "isotope": "17O", "quadrupole_coupling_size_MHz": 10.5, "highest_NQR_line_MHz": 2.81}, "O8": {"Vzz_1e21_V_per_m2": 8.54, "asymmetry": 0.29, "isotope": "17O", "quadrupole_coupling_size_MHz": 5.28, "highest_NQR_line_MHz": 1.56}, "O9": {"Vzz_1e21_V_per_m2": 8.55, "asymmetry": 0.71, "isotope": "17O", "quadrupole_coupling_size_MHz": 5.29, "highest_NQR_line_MHz": 1.47}}}, "ground_state": {"method": "r²SCAN+rVV10", "program": "dft", "energy_above_hull_meV_per_atom": 198, "magnetic_order": "none"}, "notes_on_the_results": {"notes": ["By Löwdin's projections, N1's p orbital along the axis of Vzz holds 1.43 electrons, and the two across it 1.19 each on average; N2's p orbital along the axis of Vzz holds 1.17 electrons, and the two across it 1.39 each on average; N3's p orbital along the axis of Vzz holds 1.43 electrons, and the two across it 1.26 each on average. These counts move charge from anions to cations, so they compare only between sites with like neighbours, and to about 0.03 electron. In our tests such counts followed large changes of a gradient, but not always those of about 10%.", "Where the asymmetry is near 1, Vzz's sign and axis say little."]}, "run_times": {"this_property": ["r²SCAN+rVV10 single point with electric field gradients (74 atoms, 80 k-points): 43 s on 16 vCPUs (AMD EPYC).", "r²SCAN+rVV10 single point (74 atoms, 80 k-points): 75 s on 16 vCPUs (AMD EPYC).", "Together these used 31 vCPU-minutes."]}}